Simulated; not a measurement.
{"formula": "ScCoAl", "space_group": "P-62m", "property": "plasma frequency and Fermi velocity", "method": {"name": "r²SCAN", "program": "The DFT code and BoltzTraP2 26.3.1", "known_error": "In our tests on 28 metals, its plasma frequencies missed the measured ones by 13% in the median and were mostly too high, most of all in the magnets Fe and FeSn, at 1.7 and 2.6 times the measured."}, "notes": ["BoltzTraP2 interpolated the bands from 180 irreducible k-points. The sums over the Fermi surface are at 300 K, without spin–orbit coupling. The plasma frequency is Drude's, unscreened. All electrons are taken to have one mean free path λ, which isn't calculated. Correlations that make electrons heavier are left out.", "These are the figures of the magnetic order that is given, and can change much with that order.", "The remaining notes are on the crystal's structure and ground state.", "r²SCAN puts the magnetic metals Cr, Fe and Co too low in energy beside many of their compounds, so one that has been made can seem unstable, most of all where that element is among its competing phases.", "r²SCAN can give a metal moments that are too large, or that the real one lacks, and can choose the wrong order."], "caution": "The crystal's structure or ground state is in some doubt; see the notes after the results.", "values": {"plasma_frequency_eV": 2.42, "rms_fermi_velocity_1e5_m_per_s": 2.56, "resistivity_times_mean_free_path_1e-16_ohm_m2": 22.3, "lowest_plasma_frequency_eV": 1.98, "highest_plasma_frequency_eV": 3.12, "resistivity_times_mean_free_path_along_best_axis_1e-16_ohm_m2": 13.6, "resistivity_times_mean_free_path_along_worst_axis_1e-16_ohm_m2": 33.1}, "structure": {"cell": {"a": 6.806, "c": 3.504}, "sites": [["Sc", "3f", 0.409, 0, 0], ["Co", "1a", 0, 0, 0], ["Co", "2d", "1/3", "2/3", 0.5], ["Al", "3g", 0.7526, 0, 0.5]], "relaxed_in": "r²SCAN", "starting_structure": "a calculated one from the Open Quantum Materials Database"}, "ground_state": {"method": "r²SCAN", "program": "dft", "energy_above_hull_meV_per_atom": 70, "magnetic_order": "antiferromagnetic"}, "notes_on_the_results": {"notes": ["The plasma frequency is 1.98 eV in the ab plane and 3.12 along c, with a root mean square of 2.42. On their own k-mesh, these sums have 0.53 states per eV and atom at the Fermi level.", "The resistivity times λ is 33.1 × 10⁻¹⁶ Ω m² in the ab plane and 13.6 along c, with a harmonic mean of 22.3.", "The remaining notes are on the crystal's structure and ground state.", "Another structure of this formula, one from the Materials Project in space group Amm2, lies 32 meV per atom below the crystal."]}, "run_times": {"this_property": ["r²SCAN single point with band energies, 3 runs (9 atoms, 896 k-points, spin-polarised): from 16 s (bands at 180 k-points) to 33 s (bands at 320 k-points) on 16 vCPUs, summing to 66 s.", "BoltzTraP2, band interpolation and Boltzmann transport, 2 runs (9 atoms, 12 bands): 7 s (63 irreducible k-points) and 7 s (180 irreducible k-points) on 4 vCPUs (Intel Xeon).", "Together these used 19 vCPU-minutes."]}}